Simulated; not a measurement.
{"formula": "Sr2Pt3", "space_group": "Cmce", "property": "Bader charges", "method": {"name": "r²SCAN, with Bader's analysis of the density", "program": "our DFT code", "known_error": "In our tests on over 100 crystals, our DFT code's and VASP's mean charges of an element differed by 0.01 e in the median, and by about 0.3 e at most, in perchlorates, where our DFT code's match a calculation with all the electrons."}, "notes": ["Sites are numbered by element in the order of the structure's list, and are given only where an element's atoms differ by 0.05 e or more.", "A Bader charge is not an oxidation state: in a salt it's usually smaller, and in an alloy it also counts how the atoms share the space.", "Our own script averages the atoms' charges, and gives any maximum of the density on a bond between two like atoms of a non-metal or metalloid to those atoms.", "Electrons between the atoms, as in an electride, count as an atom's unless the density has a maximum there.", "The values leave out spin–orbit coupling."], "values": {"mean_charges_e": {"Sr": 1.39, "Pt": -0.92}, "charges_of_unlike_sites_e": {"Pt1": -0.87, "Pt2": -0.95}, "mean_basin_volumes_Å3": {"Sr": 18.5, "Pt": 26.3}}, "structure": {"cell": {"a": 5.48, "b": 10.117, "c": 8.363}, "sites": [["Sr", "8f", 0, 0.1566, 0.4067], ["Pt", "4a", 0, 0, 0], ["Pt", "8e", 0.25, 0.4074, 0.25]], "relaxed_in": "r²SCAN", "starting_structure": "a calculated one from the Open Quantum Materials Database"}, "ground_state": {"method": "r²SCAN", "program": "our DFT code", "energy_above_hull_meV_per_atom": 0, "magnetic_order": "none"}, "run_times": {"this_property": ["Our DFT code, r²SCAN single point with Bader charges (10 atoms, 400 k-points): 35 s on 4 vCPUs (AMD EPYC)."]}}